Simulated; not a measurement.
{"formula": "FeP4", "space_group": "C2/c", "property": "spin–orbit splittings at the band edges", "method": {"name": "r²SCAN with spin–orbit coupling", "program": "dft", "known_error": "In our tests on 11 semiconductors with no atom heavier than tellurium, r²SCAN's split-off energies were typically 5% under the measured ones (in Carrier and Wei, arXiv:cond-mat/0403409), while its gaps are usually too narrow, and its spin splittings have had only one test against measurement (Sakano et al., arXiv:1205.3005)."}, "notes": ["The bands, and so the gap, were made self-consistent with spin–orbit coupling, with no atom moved.", "The crystal has an inversion, which with time reversal keeps every level twofold, so no band's spins are split.", "Coordinates of k are in the reciprocal axes of the conventional cell.", "The remaining notes are on the crystal's structure and ground state.", "The gap in r²SCAN is typically 20 to 30% too narrow, by our tests."], "values": {"r²SCAN_gap_without_the_coupling_eV": 1.1, "r²SCAN_gap_with_the_coupling_eV": 1.09, "valence_top_at": "near k = (0.46, 0.04, 0.38)", "conduction_bottom_at": "zone-boundary point k = (0, 1, 0)", "valence_spin_splitting_meV": 0, "valence_spin_splitting_coefficient_α_eV_Å": 0, "conduction_spin_splitting_meV": 0, "conduction_spin_splitting_coefficient_α_eV_Å": 0}, "measured": ["Measured on FeP4 (monoclinic, P21/c): band gap 0.32 eV (300 K, thermal gap, twice the resistivity activation energy, resistivity vs temperature)."], "structure": {"cell": {"a": 5.044, "b": 10.38, "c": 11.067, "beta": 91.23}, "sites": [["Fe", "4c", 0.25, 0.25, 0], ["Fe", "4e", 0, 0.576, 0.25], ["P", "8f", 0.0395, 0.407, 0.5498], ["P", "8f", 0.0605, 0.1032, 0.5241], ["P", "8f", 0.2009, 0.0721, 0.7161], ["P", "8f", 0.201, 0.2326, 0.2075]], "relaxed_in": "r²SCAN", "starting_structure": "a measured one from the Crystallography Open Database"}, "ground_state": {"method": "r²SCAN", "program": "dft", "energy_above_hull_meV_per_atom": 0, "magnetic_order": "none"}, "notes_on_the_results": {"notes": ["Without the coupling, neither edge is a threefold level that lies clear of the other bands, so no split-off energy is given."]}, "run_times": {"this_property": ["r²SCAN+SOC single point with band energies (20 atoms, 30 k-points, with a search for the band edges over many further k-points): 26 s on 16 vCPUs (AMD EPYC)."]}}